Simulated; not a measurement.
{"formula": "PdSnSe4", "space_group": "P2/m", "property": "optical response and colour of a metal", "method": {"name": "r²SCAN+rVV10", "program": "dft", "known_error": "In our tests on 21 metals, its reflectance near 633 nm missed the measured one by 4 percentage points in the median, but by 19 to 28 in copper, TiN and AuAl₂, and in an earlier test by 38 in VN."}, "notes": ["The spectrum is that of independent particles, without local fields or spin–orbit coupling. The free electrons' damping isn't calculated, but taken as 0.1 eV. The transitions between bands are smeared by 0.1 eV, and their lifetimes, which would smooth peaks and dips, are left out.", "A reflectance is a flat surface's at normal incidence, and the colour is that of its mirror reflection in daylight. They and ε are means over polarisations. The film is free-standing and has that mean ε, and the sunlight is AM1.5G. The sphere is far smaller than the wavelength, and a value for a range is a mean over photon energy.", "Local fields would change ε most for light polarised perpendicular to its layers."], "caution": "Some of these results are doubtful; see the notes after them.", "values": {"unscreened_plasma_energy_of_free_electrons_eV": null, "polarisation_of_plasmon_and_onset": "none, as they are those of the mean ε", "lowest_plasmon_eV": null, "interband_onset_eV": 0.39, "reflectance_percent": {"450 nm": 46, "550 nm": 52, "633 nm": 54, "650 nm": 54}, "permittivity_at_633_nm": {"ε1": 2.5, "ε2": 23}, "interband_ε2": {"0.5 eV": 4.2, "0.75 eV": 11, "1 eV": 15, "1.25 eV": 23, "1.5 eV": 23, "2 eV": 22, "3 eV": 10, "5 eV": 6.7}, "colour_CIELAB": {"L*": 77, "a*": 0, "b*": 6, "C*": 6}, "sunlight_absorbed_by_an_opaque_piece_percent": 50, "daylight_through_a_10_nm_film_percent": 25, "width_of_hyperbolic_range_eV": 0.0, "absorption_of_a_small_sphere_in_water_um2_per_um3": {"400 to 700 nm": 17, "700 to 1350 nm": 3.1}, "mean_interband_ε2_from_800_to_2500_nm": 16}, "structure": {"cell": {"a": 5.611, "b": 3.795, "c": 6.514, "beta": 91.38}, "sites": [["Pd", "1a", 0, 0, 0], ["Sn", "1f", 0, 0.5, 0.5], ["Se", "2m", 0.2702, 0, 0.3214], ["Se", "2n", 0.2434, 0.5, 0.857]], "relaxed_in": "r²SCAN+rVV10", "starting_structure": "a calculated one from the Alexandria database"}, "ground_state": {"method": "r²SCAN+rVV10", "program": "dft", "energy_above_hull_meV_per_atom": 7, "magnetic_order": "none"}, "notes_on_the_results": {"notes": ["In this method it is a semimetal, whose few free carriers depend on how the Fermi level is smeared. Their plasma energy comes out about 1.1 eV (1.4 at 26° from a, 1.0 at 25° from c and 0.7 along b), which is too rough to count as a value, and the plasmon gets none either.", "Up to 8 eV, the mean ε₂ of the transitions between bands has local peaks of 29 at 1.7 eV and 9.2 at 5.4 eV. It first reaches 1 at 0.39 eV.", "At 633 nm, by axis, ε is −0.11 + 28i along b, 1.1 + 20i nearly perpendicular to the bc plane and 6.5 + 20i at 8° from c. Depending on the polarisation, the reflectance runs from 49 to 59%, a contrast of 10 points.", "The absorption of a small sphere of it in water has no strong, clear peak between 0.5 and 5 eV, but rises to 45 μm² per μm³ by 5 eV. The sphere's plasmon needs ε₁ near −3.5 and a small ε₂.", "From 1.96 eV to 4.53 eV, ε₁ is negative for one polarisation and positive for another, and that is the widest of several such stretches. But to count as hyperbolic it has to be larger in size than ε₂ in both, and no such range is 0.05 eV wide. Within that stretch it comes nearest at 3.38 eV, where ε is −2.0 + 7.2i at 21° from a and 2.6 + 9.4i at 20° from c.", "The remaining notes are on the crystal's structure and ground state.", "The crystal lies 7 meV per atom above another structure of this formula, one from OQMD in space group C2/m."]}, "run_times": {"this_property": ["r²SCAN+rVV10 single point with independent-particle optics (6 atoms, 420 k-points, 210-point k-mesh for the optics, 94 bands, k·p interpolation between the k-points): 82 s on 4 vCPUs (AMD EPYC)."]}}